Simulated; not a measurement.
{"formula": "Ti3Ni4Bi2Sb2", "space_group": "I-42m", "property": "Raman spectrum", "method": {"name": "harmonic modes at Γ, from force constants, Born charges and Raman tensors by perturbation theory in r²SCAN, with Placzek's formula for a powder's areas at 532 nm and 300 K, off resonance", "program": "The DFT code, with our own scripts for the modes, their symmetries and their areas", "known_error": "In our tests on 40 insulators, half of 110 measured Raman lines were met within 1.4%, and nine in ten within 7%; the line of largest area was the one that is measured strongest in 8 of 10 crystals (whose spectra we took from memory), and no efficiency was set against a measured one."}, "notes": ["Strongest means of largest area. Widths aren't calculated, and a narrow line may stand taller.", "Only a few kinds of bond are examined in naming a mode's motion, so it may also stretch others.", "The vibrations are calculated without spin–orbit coupling, which can shift them with such heavy atoms.", "Stability away from Γ wasn't calculated."], "caution": "Some of these results are doubtful; see the notes after them.", "structure": {"cell": {"a": 5.929, "c": 11.845}, "sites": [["Ti", "2a", 0, 0, 0], ["Ti", "4d", 0, 0.5, 0.25], ["Ni", "8i", 0.2351, 0.2351, 0.134], ["Bi", "4c", 0, 0.5, 0], ["Sb", "4e", 0, 0, 0.2635]], "relaxed_in": "r²SCAN", "starting_structure": "a calculated one from the Open Quantum Materials Database"}, "values": {"lines_allowed_by_symmetry": 19, "strongest_line_cm-1": 250, "strongest_line_percent_of_area": 26, "strongest_line_efficiency_1e-9_per_cm_per_sr": 2700, "total_efficiency_1e-9_per_cm_per_sr": 10000, "lines": [{"frequency_cm-1": 83, "symmetry": "E", "area_percent_of_strongest": "<1", "kinetic_energy_and_motion": "Bi 82%"}, {"frequency_cm-1": 103, "symmetry": "E", "area_percent_of_strongest": 2, "kinetic_energy_and_motion": "Bi 54%, Sb 26%"}, {"frequency_cm-1": 112, "symmetry": "A1", "area_percent_of_strongest": 10, "kinetic_energy_and_motion": "Sb 85%"}, {"frequency_cm-1": 116, "symmetry": "B2", "area_percent_of_strongest": "<1", "kinetic_energy_and_motion": "Sb 46%, Bi 36%, Ti 16%"}, {"frequency_cm-1": 128, "symmetry": "E", "area_percent_of_strongest": 3, "kinetic_energy_and_motion": "Sb 72%, Ti 16%"}, {"frequency_cm-1": 191, "symmetry": "E", "area_percent_of_strongest": 3, "kinetic_energy_and_motion": "Ni 71%, Ti 18%; stretches Ni–Bi"}, {"frequency_cm-1": 194, "symmetry": "B2", "area_percent_of_strongest": 17, "kinetic_energy_and_motion": "Ti 44%, Ni 26%, Sb 22%"}, {"frequency_cm-1": 195, "symmetry": "E", "area_percent_of_strongest": 24, "kinetic_energy_and_motion": "Ni 59%, Ti 33%"}, {"frequency_cm-1": 198, "symmetry": "B1", "area_percent_of_strongest": 4, "kinetic_energy_and_motion": "Ni 98%; stretches Ni–Bi"}, {"frequency_cm-1": 224, "symmetry": "B2", "area_percent_of_strongest": 28, "kinetic_energy_and_motion": "Ni 52%, Ti 42%"}, {"frequency_cm-1": 228, "symmetry": "A1", "area_percent_of_strongest": 13, "kinetic_energy_and_motion": "Ni 97%; stretches Ni–Sb and Ni–Bi"}, {"frequency_cm-1": 231, "symmetry": "B2", "area_percent_of_strongest": 4, "kinetic_energy_and_motion": "Ni 58%, Ti 32%; stretches Ni–Sb"}, {"frequency_cm-1": 235, "symmetry": "E", "area_percent_of_strongest": 7, "kinetic_energy_and_motion": "Ni 45%, Ti 29%, Sb 19%; stretches Ni–Sb"}, {"frequency_cm-1": 247, "symmetry": "B1", "area_percent_of_strongest": 47, "kinetic_energy_and_motion": "Ti 98%"}, {"frequency_cm-1": 250, "symmetry": "A1", "area_percent_of_strongest": 2, "kinetic_energy_and_motion": "Ni 88%; stretches Ni–Sb"}, {"frequency_cm-1": 250, "symmetry": "E", "area_percent_of_strongest": 100, "kinetic_energy_and_motion": "Ti 65%, Ni 29%"}, {"frequency_cm-1": 261, "symmetry": "E", "area_percent_of_strongest": 39, "kinetic_energy_and_motion": "Ti 55%, Ni 25%, Sb 16%; stretches Ni–Sb"}, {"frequency_cm-1": 271, "symmetry": "B2", "area_percent_of_strongest": 33, "kinetic_energy_and_motion": "Ti 53%, Ni 39%"}, {"frequency_cm-1": 274, "symmetry": "E", "area_percent_of_strongest": 48, "kinetic_energy_and_motion": "Ti 59%, Sb 21%, Ni 20%"}], "optical_modes_by_where_symmetry_allows_them": {"Raman": "3A1 + 2B1", "Raman and infrared": "5B2 + 9E", "neither Raman nor infrared": "2A2"}, "mean_electronic_permittivity": 21.51}, "ground_state": {"method": "r²SCAN", "program": "dft", "energy_above_hull_meV_per_atom": 0, "magnetic_order": "none"}, "notes_on_the_results": {"notes": ["For the three strongest lines, the sites with at least 15% of the kinetic energy are: Ti2 (63%) and Ni (29%) in the E line at 250 cm⁻¹; Ti2 (46%), Sb (21%) and Ni (20%) in the E line at 274 cm⁻¹; Ti2 (98%) in the B1 line at 247 cm⁻¹. An element's sites are numbered in the structure's order.", "With a least direct gap of only 0.94 eV in r²SCAN, the Raman strengths are rough, and in our test a gap of 1.2 eV gave ZnO the wrong strongest line. They grow fast as a gap narrows, so any error in the gap shows in them, and a laser of 2.33 eV that is near the real gap, or above it, gives other strengths, by resonance.", "Polar modes are given at their transverse frequencies, with only the Raman area that is scattered within about 15 cm⁻¹ of those. Their longitudinal and oblique waves scatter at other frequencies, up to 290 cm⁻¹, and are left out of the lines, the total and the shares.", "The remaining notes are on the crystal's structure and ground state.", "Without spin–orbit coupling, a narrow gap in r²SCAN of a compound of Sb, Te, Hg or Tl can be too wide as well as too narrow."]}, "run_times": {"this_property": ["r²SCAN DFPT Γ-point phonons, permittivity and Born charges with their ground state (11 atoms, 147 k-points, further k-points of its own for the field's response): 60 s on 16 vCPUs (AMD EPYC).", "r²SCAN DFPT Raman tensors and χ⁽²⁾ with their ground state (11 atoms, 4×4×4 k-mesh, further k-points of its own for the field's response): 2.0 min on 16 vCPUs (AMD EPYC).", "Together these used 48 vCPU-minutes."]}}